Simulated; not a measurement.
{"formula": "Ca3VN3", "space_group": "Cmcm", "property": "point defect", "of": {"defect": "V vacancy"}, "method": {"name": "r²SCAN supercell at one k-point, searched from several starting structures in PBEsol, corrected for its size, and set against HSE06's band edges", "program": "VASP 6.6.1, with our DFT code for the band edges and the permittivity, our DFT code for the search for higher spins, and pydefect 0.10.1 for the correction", "known_error": "This sort of defect wasn't checked systematically, but donors' levels deeper than 0.1 eV were 0.4 eV from measured ones on average, and anion vacancies' 0.6 eV; formation energies were 0.5 eV off for Schottky and Frenkel pairs, nearly all in halides, and a like calculation of neutral oxygen vacancies was 0.8 eV off."}, "notes": ["Charges from +3 to −1 were calculated, in a supercell of 56 atoms whose images lie 9.9 Å apart. There, at one mean-value k-point, away from Γ, VASP relaxed 18 defect structures with PBEsol, and then, with r²SCAN, the best at each charge that the defect held. A relaxation stops, often at its first step in the second functional, once it is predicted to gain under 4 meV more in the first or 8 meV in the second, and that gain is counted. One that runs out of steps may have up to 50 meV left. The size correction (after Kumagai and Oba) uses a static permittivity of 14 to 20 by axis.", "N₂ is taken as no richer than at 1000 K and 1 bar, and all else is at 0 K."], "structure": {"cell": {"a": 8.49, "b": 10.329, "c": 5.053}, "sites": [["Ca", "4c", 0, 0.1083, 0.25], ["Ca", "8g", 0.2138, 0.3848, 0.25], ["V", "4c", 0, 0.6973, 0.25], ["N", "4c", 0, 0.8728, 0.25], ["N", "8g", 0.1928, 0.6241, 0.25]], "relaxed_in": "r²SCAN", "starting_structure": "a measured one from the Crystallography Open Database"}, "values": {"host_band_gap_eV": 1.88, "stable_charges": null, "transition_levels": [{"charges": "+3/+2", "above_valence_band_eV": 0.41, "below_conduction_band_eV": 1.47}, {"charges": "+2/+1", "above_valence_band_eV": null, "below_conduction_band_eV": null}, {"charges": "+1/0", "above_valence_band_eV": null, "below_conduction_band_eV": null}, {"charges": "0/-1", "above_valence_band_eV": null, "below_conduction_band_eV": null}], "formation_energy_with_fermi_level_at_valence_band_top_eV": {"+3": 3.83, "+2": 4.25, "+1": null, "0": 5.84, "-1": 7.27}, "formation_energy_with_fermi_level_in_mid_gap_eV": null, "growth_for_these_energies": {"favours_the_defect": "most", "chemical_potentials_from_elements_at_0_K_eV": {"V": -0.92}, "in_equilibrium_with": ["solid Ca₅VN₅ from the Materials Project"]}, "opposite_growth": {"chemical_potentials_from_elements_at_0_K_eV": {"V": -0.2}, "in_equilibrium_with": ["elemental Ca", "solid V₂N from the Materials Project"], "adds_to_formation_energy_eV": 0.72}, "unpaired_electrons": {"+3": 0, "+2": 1, "+1": 2, "0": 1, "-1": 0}}, "ground_state": {"method": "r²SCAN", "program": "our DFT code", "energy_above_hull_meV_per_atom": 0, "magnetic_order": "none"}, "notes_on_the_results": {"notes": ["Aligned by the mean electrostatic potential, HSE06's valence-band top lies 0.51 eV below r²SCAN's, and its conduction-band bottom 0.31 eV above r²SCAN's, whose gap is 1.06 eV with the supercell's settings. Unless it is said below, a deep level stays put while those edges move, so its depth changes by that edge's shift.", "At a charge of 0, with one unpaired electron and 55% of the atoms' spin on one N, one N atom nearby moves 1.9 Å, into the empty site, and then has 1 N at 1.37 Å. At a charge of +2, with one unpaired electron and 59% of the atoms' spin on five Ca and two V, one N atom nearby moves 2.7 Å, into the empty site, and then has 2 N at 1.32 to 1.37 Å. At a charge of +3, one N atom nearby moves 2.6 Å, into the empty site, and then has 2 N at 1.31 to 1.36 Å. At a charge of −1, one N atom nearby moves 1.9 Å, into the empty site, and then has 1 N at 1.45 Å.", "Where a closed shell's last filled and first empty orbitals lay close in energy and were at least partly localised, our DFT code relaxed it in r²SCAN both without spin and as a triplet. For the charge of +3, where they lay 0.98 eV apart, the triplet lies 0.71 eV higher than the closed shell once the spread carriers have moved with the band edges (0.21 eV higher before). For the charge of +1, where they lay 0.52 eV apart, the triplet was then relaxed in VASP too, and there it lies 0.15 eV lower than the closed shell, and so takes its place. No state with opposed spins and no net moment was sought.", "The following capture's numbers are only for information, and aren't settled, since the energy of one of its two charges isn't. At a charge of +1 the defect can capture a hole from the valence-band top, which frees 1.02 eV. Its luminescence isn't settled, since with the atoms held the charge of +2 didn't stay on the defect, so these numbers are only for information. The atoms then move, and give 1.25 eV to phonons, which is more than that, so it gives off no light. Of that relaxation, 0.05 eV is the correction for the cell's size, mostly for the ions' polarisation beyond it. The motion and its forces are only those within the cell. By the forces that set off that motion, the phonons' mean energy is 25 meV, and so the Huang–Rhys factor is 50. The two states' parabolas cross 0.01 eV up, which is the classical barrier to capture without light. Any error in HSE06's gap passes into these energies. This capture is at the level (+2/+1), 1.02 eV above the valence-band top and 0.86 eV below the conduction-band bottom. That isn't among the levels above, since the state at a charge of +1 misses being stable by 0.23 eV where it comes nearest. In that state, with two unpaired electrons and 78% of the atoms' spin on two N, one N atom nearby moves 2.0 Å, into the empty site, and then has 1 N at 1.30 Å.", "The state at a charge of +1 came out unstable beside a stable one with an odd electron, from whose structure it wasn't started. So a lower form or spin of it may have been missed, and its energy and levels aren't settled. That charge may be the lowest in mid-gap, so the energy there isn't settled. A separate search, for the crystal's doping limits, found this defect lower, with a formation energy at the valence-band top of 8.98 eV at a charge of −3. So which charges are stable isn't settled, nor is any level or energy that this undercuts.", "These numbers aren't settled, and are only for information. The charges that came out stable are +3, +2, 0 and −1. With the Fermi level at the valence-band top, the formation energy came out at 5.27 eV at a charge of +1. Counted from the valence-band top, the runs put the level (+2/0) at 0.80 eV and the level (0/−1) at 1.43 eV. In mid-gap the formation energy came out at 5.84 eV.", "The level (+3/+2) lies inside r²SCAN's own valence band, and would leave the gap if it moved with that edge to HSE06's. Each charge's spin was chosen at a k-point that splits degenerate levels, and in PBEsol unless another came close there or a triplet was run as above, so a higher one may be the true one. Only the nearest neighbours are listed, so longer bonds may be left out.", "The remaining notes are on the crystal's structure and ground state.", "At its size, the gap in r²SCAN is typically 20 to 40% too narrow, by our tests, and can be under half the real one."]}, "run_times": {"this_property": ["Our DFT code, r²SCAN single point (14 atoms, 48 k-points): 7 s on 4 vCPUs (AMD EPYC).", "Our DFT code, HSE06 single point with band energies (14 atoms, 64 k-points, bands at 2 k-points): 77 s on 16 vCPUs (AMD EPYC).", "Our DFT code, r²SCAN single point with band energies (14 atoms, 90 k-points, bands at 4 k-points): 14 s on 4 vCPUs (AMD EPYC).", "Our DFT code, r²SCAN DFPT Γ-point phonons, permittivity and Born charges with their ground state (14 atoms, 90 k-points, 432-point k-mesh for the density and further k-points of its own for the field's response): 1.8 min on 16 vCPUs (AMD EPYC).", "pydefect, finite-size charge corrections, 24 runs: 2 to 4 s each on 4 vCPUs, summing to 53 s.", "Our DFT code, r²SCAN relaxation of a supercell's atoms, to compare its spins, 4 runs (55 atoms, 1 k-point): from 61 s (3 steps) to 17 min (spin-polarised, 6 steps) on 4 vCPUs (Intel Xeon), summing to 25 min.", "Its runs, timed or not, include those on the perfect crystal, and any on an element, but not those behind its hull of competing phases."]}}